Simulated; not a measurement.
{"formula": "Sr2RhF7", "space_group": "P2_1/c", "property": "electric field gradients and quadrupole couplings", "method": {"name": "r²SCAN", "program": "dft", "known_error": "In our tests on 74 crystals, 83 quadrupole couplings of various elements lay typically 10% from the measured ones, and within 25% four times in five, though small ones can be far off."}, "notes": ["The gradients are for atoms at rest. Vzz is the tensor's principal value of largest size. A coupling is the size of eQVzz/h, for the isotope's tabulated quadrupole moment Q (Stone, IAEA, INDC(NDS)-0833, 2021). A site's number counts its element's sites in the structure's order.", "The remaining notes are on the crystal's structure and ground state.", "In our tests on compounds of Rh, Ir, Pd, Pt or Au with oxygen or a halogen, the gap in r²SCAN was typically 30 to 50% narrower than HSE06's, which may itself be too wide."], "caution": "Some of these results are doubtful; see the notes after them.", "values": {"sites": {"Sr1": {"Vzz_1e21_V_per_m2": 4.85, "asymmetry": 0.94, "Vzz_axis": "at 67° to its shortest bond (to F)", "isotope": "87Sr", "quadrupole_coupling_size_MHz": 35.8, "highest_NQR_line_MHz": 5.52}, "Sr2": {"Vzz_1e21_V_per_m2": -6.47, "asymmetry": 0.77, "Vzz_axis": "towards a neighbouring F", "isotope": "87Sr", "quadrupole_coupling_size_MHz": 47.7, "highest_NQR_line_MHz": 7.55}, "Rh": {"Vzz_1e21_V_per_m2": -2.88, "asymmetry": 0.42}, "F1": {"Vzz_1e21_V_per_m2": 13.1, "asymmetry": 0.08}, "F2": {"Vzz_1e21_V_per_m2": -1.15, "asymmetry": 0.46}, "F3": {"Vzz_1e21_V_per_m2": 14.9, "asymmetry": 0.18}, "F4": {"Vzz_1e21_V_per_m2": 14.7, "asymmetry": 0.28}, "F5": {"Vzz_1e21_V_per_m2": 14.2, "asymmetry": 0.27}, "F6": {"Vzz_1e21_V_per_m2": 13.9, "asymmetry": 0.04}, "F7": {"Vzz_1e21_V_per_m2": 12.3, "asymmetry": 0.01}}}, "structure": {"cell": {"a": 5.513, "b": 11.676, "c": 8.63, "beta": 90.76}, "sites": [["Sr", "4e", 0.2259, 0.0595, 0.1542], ["Sr", "4e", 0.2328, 0.7078, 0.054], ["Rh", "4e", 0.3121, 0.1327, 0.6796], ["F", "4e", 0.0128, 0.227, 0.7132], ["F", "4e", 0.1043, 0.6054, 0.5114], ["F", "4e", 0.1334, 0.5149, 0.1762], ["F", "4e", 0.2367, 0.1642, 0.4585], ["F", "4e", 0.3851, 0.5543, 0.8734], ["F", "4e", 0.4189, 0.1017, 0.8966], ["F", "4e", 0.4864, 0.7243, 0.313]], "relaxed_in": "r²SCAN", "starting_structure": "a calculated one from the Materials Project"}, "ground_state": {"method": "r²SCAN", "program": "dft", "energy_above_hull_meV_per_atom": 0, "magnetic_order": "none"}, "notes_on_the_results": {"notes": ["Where the asymmetry is near 1, Vzz's sign and axis say little."]}, "run_times": {"this_property": ["r²SCAN single point with electric field gradients (40 atoms, 84 k-points): 22 s on 16 vCPUs (AMD EPYC)."]}}